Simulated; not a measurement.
{"formula": "Cu", "space_group": "Fm-3m", "property": "dilute substitutional solute", "of": {"solute": "Zn"}, "method": {"name": "r²SCAN supercell, relaxed in a fixed cell and corrected for its strain", "program": "dft", "known_error": "In pure non-magnetic metals, plain r²SCAN missed 22 measured heats of solution by 0.13 eV on average and up to 0.5, 32 changes of volume by 0.6 Å³ and up to 3.8, with transition metals' the worst, and 18 bindings with a vacancy by 0.07 eV and up to 0.2, and all three heats at saturation were 0.3 to 0.7 eV too high."}, "notes": ["One atom of Zn took the place of one of Cu in a supercell of 64 atoms that repeats every 10.1 Å, and the atoms were relaxed in the fixed cell.", "No site between the atoms was calculated. Each relaxation kept its starting symmetry, so a lower form with less would have been missed. Zero-point motion and the entropy of vibrations are left out."], "caution": "The crystal's structure or ground state is in some doubt; see the notes after the results.", "structure": {"cell": {"a": 3.577}, "sites": [["Cu", "4a", 0, 0, 0]], "relaxed_in": "r²SCAN", "starting_structure": "a measured one from the Crystallography Open Database"}, "values": {"replaces": "Cu", "heat_of_solution_from_its_element_eV": -0.28, "heat_of_solution_at_saturation_eV": 0.02, "change_of_volume_Å3_per_solute_atom": 1.7, "strongest_binding_with_a_neighbouring_vacancy_eV": 0.09}, "ground_state": {"method": "r²SCAN", "program": "dft", "energy_above_hull_meV_per_atom": 0, "magnetic_order": "none"}, "notes_on_the_results": {"notes": ["Its heat of solution is −0.28 eV, counted from hcp Zn (space group P6_3/mmc), so dissolving it gives off heat. At saturation the heat is 0.02 eV, with a chemical potential, counted from the element at 0 K, of −0.30 eV for Zn, in equilibrium with solid Cu₃Zn (structure by analogy). That heat depends on how stable solid Cu₃Zn really is, for which only a predicted structure was used. With little or no cost even then, it may dissolve far beyond the dilute limit, or form a compound that isn't listed.", "Relaxing moves the nearest atoms: 12 Cu by 0.01 Å outwards on average. By the cell's stress and the host's bulk modulus, each atom of Zn would swell the crystal by 1.7 Å³, or 15% of a mean atom's volume. No moment was put on the solute.", "Its binding energy with a vacancy of Cu at 2.53 Å is 0.09 eV, so they attract. There the Zn moves 0.06 Å towards the empty site. That is counted from the solute and the vacancy in cells of their own, with every cell corrected for its strain.", "The remaining notes are on the crystal's structure and ground state.", "Only estimates put some other structures of this formula higher, so one may still be lower. They rest partly on a stored DFT result in the DFT code's r²SCAN+rVV10, shifted by a fit to the scale of the DFT code's r²SCAN, and partly on structures that a learned potential relaxed, and DFT didn't."]}, "run_times": {"this_property": ["Choice of a supercell: 6 s on 16 vCPUs (AMD EPYC).", "r²SCAN single point, 3 runs (1 atom, 24×24×24 k-mesh): 4 to 5 s each on 4 vCPUs (AMD EPYC), summing to 14 s.", "r²SCAN single point, 6 runs: from 28 s (64 atoms, 3×3×3 k-mesh, spin-polarised) to 5.0 min (63 atoms, 6×6×6 k-mesh) on 16 vCPUs (AMD EPYC), summing to 9.5 min.", "r²SCAN relaxation in a fixed cell, 6 runs (3×3×3 k-mesh): from 18 s (64 atoms, 2 steps) to 90 s (63 atoms, 5 steps) on 16 vCPUs (AMD EPYC), summing to 4.2 min.", "Together these used 3.7 vCPU-hours.", "Its runs, timed or not, include those on the perfect crystal, but not any shared ones behind its elements' energies and its competing phases."]}}